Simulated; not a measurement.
{"formula": "C10H15ClCuN2O2S", "space_group": "P-1", "property": "relaxed structure and formation energy", "method": {"name": "r²SCAN+rVV10", "program": "dft", "known_error": "On molecular and organic crystals with hydrogen in our tests, none with a Hubbard U, it put 14 formation energies 0.1 eV per atom below their measured enthalpies, and made volumes 5% too small, on average. Its competing phases and elements may have used any of our builds. Put on one zero, their energies agreed within 0.13 meV per atom in nine of ten, but about one magnetic run in fifty ended in another state."}, "notes": ["The hull is built from a list of measured and predicted phases of these elements, in the same method. Most of those were relaxed by a learned potential and then loosely by DFT, which in a few left the potential's cell as it was.", "In our tests the cohesive energies of 22 transition metals missed by 0.4 eV per atom on average, and a compound carries its elements' errors in proportion.", "The formation energy leaves out zero-point energy, which matters with so much hydrogen.", "The cohesive energy is relative to free atoms, and not to free molecules.", "An organic compound can lie far above the hull and still keep, since its bonds change only over high barriers.", "The groups are judged by their atoms' distances, and leave out bonds to metals.", "A label such as N1 counts that element's sites, in the structure's order.", "Our list of phases has no other structure of this formula, so none was compared.", "r²SCAN binds monovalent Cu in oxides too weakly against divalent Cu and the metal, by about 0.1 eV for each Cu atom in our test against measurement. So it makes Cu₂O unstable against CuO and Cu, though the real one is stable. r²SCAN binds monovalent Cu in halides too weakly against divalent Cu and the metal, by 0.3 to 0.5 eV for each Cu atom in our tests against measurement. So it makes the real CuCl, CuBr and CuI unstable, and halides with less Cu too stable.", "Without a U, the gap in r²SCAN+rVV10 of a compound with moments on an open d shell can be several times too narrow.", "r²SCAN+rVV10 can choose the wrong magnetic order, or give one to a crystal that really has none."], "caution": "Some of these results are doubtful; see the notes after them.", "values": {"formation_energy_eV_per_atom": -0.243, "energy_above_hull_meV_per_atom": 196, "cohesive_energy_eV_per_atom": 4.49, "band_gap_eV": 1.4, "gap_is_direct": false, "least_direct_gap_eV": 1.45, "density_g_per_cm3": 1.79, "volume_Å3_per_atom": 9.44, "magnetic_order": "antiferromagnetic", "kind_of_order_is_decided_in_this_method": false, "net_moment_μB_per_formula_unit": 0.0, "covalent_groups_of_non_metals_per_formula_unit": {"C9H11N2OS": 1, "CH4O": 1}, "dimensions_of_bonding": 0, "is_polar": false, "nearest_neighbours_Å": {"H–O": 0.99, "H–C": 1.08, "C–O": 1.26, "N–C": 1.32, "C–S": 1.8, "N–Cu": 1.93, "Cu–Cl": 2.24}, "neighbours": {"N1 and N2": "2 C at 1.32 to 1.45 Å (118 to 120° apart) and 1 Cu at 1.93 to 2.01 Å", "H1, H2, H3, H4, H5, H6, H7, H8, H9, H10, H11, H12, H14 and H15": "1 C at 1.08 to 1.10 Å", "H13": "1 O at 0.99 Å, facing 1 O at 1.65 Å (O–H···O 177°)", "Cu": "2 N at 1.93 and 2.01 Å (83° apart), 1 Cl at 2.24 Å, 1 S at 2.31 Å and 1 O at 2.31 Å [CuN₂ClSO square pyramid]", "C1": "1 H at 1.08 Å, 1 N at 1.34 Å and 1 C at 1.38 Å (N–C–C 122°)", "C2, C4 and C8": "1 H at 1.08 Å and 2 C at 1.38 to 1.39 Å (C–C–C 119°)", "C3": "2 H at 1.09 Å (109° apart), 1 C at 1.52 Å and 1 S at 1.82 Å (C–C–S 113°)", "C5": "1 N at 1.34 Å and 2 C at 1.39 and 1.50 Å", "C6": "1 O at 1.26 Å, 1 N at 1.32 Å (O–C–N 125°) and 1 C at 1.52 Å", "C7": "3 H at 1.09 Å and 1 S at 1.80 Å", "C9": "2 H at 1.10 Å (105° apart), 1 N at 1.45 Å and 1 C at 1.50 Å (N–C–C 110°)", "C10": "3 H (2 at 1.09 and 1 at 1.10 Å) and 1 O at 1.42 Å", "O1": "1 C at 1.26 Å", "O2": "1 H at 0.99 Å, 1 C at 1.42 Å and 1 Cu at 2.31 Å (C–O–Cu 124°)", "S": "2 C at 1.80 and 1.82 Å (103° apart) and 1 Cu at 2.31 Å", "Cl": "1 Cu at 2.24 Å"}, "lowest_mixture_of_other_formulas": [{"formula": "C", "share_of_atoms": 0.286}, {"formula": "NH4Cl", "space_group": "P-43m", "share_of_atoms": 0.188, "formation_energy_eV_per_atom": -0.706, "structure_is_from": "the Materials Project"}, {"formula": "H2O", "space_group": "R-3", "share_of_atoms": 0.156, "formation_energy_eV_per_atom": -1.067, "structure_is_from": "the Materials Project"}, {"formula": "CH4", "space_group": "I-43m", "share_of_atoms": 0.13, "formation_energy_eV_per_atom": -0.258, "structure_is_from": "the Materials Project"}, {"formula": "(NH4)2S", "space_group": "Fm-3m", "share_of_atoms": 0.115, "formation_energy_eV_per_atom": -0.377, "structure_is_from": "OQMD"}, {"formula": "NH3·H2O", "space_group": "Pbca", "share_of_atoms": 0.073, "formation_energy_eV_per_atom": -0.675}, {"formula": "Cu3S2", "space_group": "P-42_1m", "share_of_atoms": 0.052, "formation_energy_eV_per_atom": -0.267, "structure_is_by_analogy": true}], "energy_above_that_mixture_meV_per_atom": 196}, "structure": {"cell": {"a": 7.223, "b": 8.128, "c": 10.692, "alpha": 78.23, "beta": 79.58, "gamma": 85.42}, "sites": [["N", "2i", 0.2064, 0.1412, 0.1301], ["N", "2i", 0.2469, 0.0053, 0.3664], ["H", "2i", 0.1157, 0.0152, 0.6606], ["H", "2i", 0.1219, 0.3548, 0.0101], ["H", "2i", 0.1596, 0.2212, 0.8175], ["H", "2i", 0.2152, 0.7779, 0.3073], ["H", "2i", 0.2303, 0.4578, 0.6156], ["H", "2i", 0.258, 0.5341, 0.4463], ["H", "2i", 0.2503, 0.5745, 0.8173], ["H", "2i", 0.2795, 0.9153, 0.8406], ["H", "2i", 0.3363, 0.7623, 0.0566], ["H", "2i", 0.3428, 0.1002, 0.6147], ["H", "2i", 0.4179, 0.3708, 0.5082], ["H", "2i", 0.4458, 0.8462, 0.2714], ["H", "2i", 0.4293, 0.757, 0.6667], ["H", "2i", 0.4304, 0.5455, 0.9144], ["H", "2i", 0.4652, 0.4599, 0.7719], ["Cu", "2i", 0.1956, 0.2375, 0.2904], ["C", "2i", 0.1708, 0.2246, 0.0145], ["C", "2i", 0.1937, 0.1483, 0.9079], ["C", "2i", 0.218, 0.0746, 0.5789], ["C", "2i", 0.256, 0.9803, 0.9215], ["C", "2i", 0.2643, 0.978, 0.1445], ["C", "2i", 0.2743, 0.9523, 0.4869], ["C", "2i", 0.274, 0.4235, 0.521], ["C", "2i", 0.2912, 0.8941, 0.0413], ["C", "2i", 0.2975, 0.8915, 0.2768], ["C", "2i", 0.4028, 0.5672, 0.8152], ["O", "2i", 0.3423, 0.8096, 0.5305], ["O", "2i", 0.4849, 0.7202, 0.7466], ["S", "2i", 0.1155, 0.2726, 0.5028], ["Cl", "2i", 0.1101, 0.5037, 0.2095]], "relaxed_in": "r²SCAN+rVV10", "before_relaxation": {"source": "a measured one from the Crystallography Open Database", "space_group": "P-1", "cell": {"a": 7.3, "b": 8.246, "c": 10.843, "alpha": 78.06, "beta": 80.35, "gamma": 84.57}, "sites": [["N", "2i", 0.209, 0.1424, 0.132], ["N", "2i", 0.2447, 0.009, 0.3667], ["H", "2i", 0.1325, 0.0275, 0.6498], ["H", "2i", 0.1373, 0.3399, 0.0058], ["H", "2i", 0.1754, 0.2102, 0.8313], ["H", "2i", 0.2149, 0.7969, 0.309], ["H", "2i", 0.2438, 0.4437, 0.608], ["H", "2i", 0.2607, 0.5249, 0.4594], ["H", "2i", 0.2696, 0.5875, 0.8203], ["H", "2i", 0.2727, 0.9264, 0.8578], ["H", "2i", 0.3243, 0.781, 0.0604], ["H", "2i", 0.3351, 0.0976, 0.607], ["H", "2i", 0.4031, 0.3747, 0.5079], ["H", "2i", 0.425, 0.8527, 0.2789], ["H", "2i", 0.4295, 0.757, 0.675], ["H", "2i", 0.4342, 0.5576, 0.9047], ["H", "2i", 0.4561, 0.4811, 0.7785], ["Cu", "2i", 0.1971, 0.2391, 0.2899], ["C", "2i", 0.1766, 0.2253, 0.0162], ["C", "2i", 0.1986, 0.1491, 0.9122], ["C", "2i", 0.2214, 0.0775, 0.5753], ["C", "2i", 0.2554, 0.9816, 0.928], ["C", "2i", 0.2618, 0.98, 0.1478], ["C", "2i", 0.2717, 0.955, 0.4858], ["C", "2i", 0.2744, 0.4213, 0.5214], ["C", "2i", 0.2865, 0.8959, 0.0474], ["C", "2i", 0.2929, 0.8935, 0.2799], ["C", "2i", 0.405, 0.5759, 0.8177], ["O", "2i", 0.3349, 0.8124, 0.5305], ["O", "2i", 0.4849, 0.7233, 0.7445], ["S", "2i", 0.1189, 0.2747, 0.5006], ["Cl", "2i", 0.106, 0.501, 0.2096]]}}, "measured": ["Measured at 120 K: a = 7.300 Å, b = 8.246 Å, c = 10.843 Å, α = 78.06°, β = 80.35° and γ = 84.57° (Inorganic Chemistry, 2004; COD 4311996). The relaxed volume is 3.9% smaller. In the measured cell, the relaxed fractional coordinates put every atom but H within 0.09 Å of its measured place, and every H within 0.23 Å. A measured place of H is often rough, above all where it was found with X-rays, which hardly see H and put it too near the atom that it is bonded to."], "notes_on_the_results": {"notes": ["DFT reaches this structure both by itself and after a learned potential has taken the relaxation's first steps. No distortion of lower symmetry was looked for, except any that an order of spins or orbitals brings, so the crystal may be unstable against one.", "The lowest orders that were compared lie within 1 meV per magnetic atom of each other, so in this method the crystal would order only below about 10 K, if at all, unless other pairs of spins couple more strongly.", "The strongest bonds, judged by their lengths, form separate CuC₁₀O₂N₂H₁₅SCl groups, and the shortest contact between those is H–O at 1.65 Å. Between atoms other than H it is O–O at 2.64 Å.", "The formation energy is relative to N₂ molecules, H₂ molecules, fcc Cu, graphite, O₂ molecules, orthorhombic S₈ and Cl₂ molecules.", "The magnetic order is undecided, since the lowest states are too close to rank with confidence.", "The gap depends on the order: in r²SCAN+rVV10 and on the same k-points, another state, with a net moment of 1.0 μB per formula unit, has a gap that is 0.07 eV narrower.", "The band gap is indirect, from the zone-boundary point k = (0, 0, 0.5) to the zone-boundary point k = (0, 0.5, 0). The least direct gap lies at Γ. Here k is in the reciprocal axes of the conventional cell."]}, "run_times": {"relaxation_and_ground_state": ["The learned potential PET-MAD, first guess at the structure, which DFT may not use (64 atoms): 46 s on 4 vCPUs (AMD EPYC).", "r²SCAN+rVV10 single point, 25 runs: from 7 s (64 atoms, 12 k-points, light settings) to 26 s (128 atoms, 9 k-points, spin-polarised, light settings) on 16 vCPUs, summing to 6.6 min.", "r²SCAN+rVV10 relaxation, 4 runs (64 atoms, spin-polarised): from 31 s (12 k-points, 10 steps) to 1.8 min (72 k-points, 2 steps) on 16 vCPUs (AMD EPYC), summing to 4.7 min.", "r²SCAN+rVV10 single point with band energies, 2 runs (64 atoms, 72 k-points, spin-polarised): 2.9 min (bands at 96 k-points) and 2.9 min (bands at 74 k-points) on 16 vCPUs (AMD EPYC).", "Together these used 4.6 vCPU-hours."]}}